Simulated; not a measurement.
{"formula": "Zr5C3As2", "space_group": "R-3m", "property": "phonon-limited electrical resistivity", "method": {"name": "Harmonic phonons and their coupling to the electrons by linear response in r²SCAN, without spin–orbit coupling, and then the Boltzmann equation, whose result our own script scales to the converged plasma energy", "program": "dft", "known_error": "In our tests it gave 0.35 to 1.6 times the measured resistivities of 37 compounds, and typically 0.85 times."}, "notes": ["The mesh of phonons stands for a supercell 14 Å wide. The electrons' smearing of 0.4 eV, with which the phonons were calculated, can hide a weak charge-density wave. For the sums over the Fermi surface, the phonons and their coupling were interpolated onto a much denser mesh.", "The resistivity that is given without an axis is the inverse of the conductivity's mean over directions, the mean free path is a mean too, and the plasma energy a root mean square.", "In our tests on 20 superconductors, λ in r²SCAN was typically 1.5 times the value inferred from experiment."], "caution": "Some of these results are doubtful; see the notes after them.", "values": {"resistivity_300K_microohm_cm": 35, "resistivity_by_axis_300K_microohm_cm": {"a": 25, "c": 150}, "resistivity_rise_300K_percent_per_K": 0.42, "resistivity_77K_microohm_cm": 3.3, "resistivity_of_8nm_wire_along_best_of_three_axes_300K_microohm_cm": 36, "current_weighted_mean_free_path_300K_nm": 4.8, "drude_lifetime_300K_fs": 8.7, "electronic_thermal_conductivity_by_wiedemann_franz_300K_W_per_m_K": 21, "plasma_energy_eV": 4.0, "plasma_energy_by_axis_eV": {"a": 4.7, "c": 1.8}, "root_mean_square_fermi_speed_1e6_m_per_s": 0.49, "states_of_both_spins_at_fermi_level_per_eV_per_atom": 0.4, "electron_phonon_coupling_lambda": 0.52, "transport_electron_phonon_coupling": 0.58, "phonon_energy_below_which_half_of_the_transport_coupling_lies_meV": 25, "phonon_energy_below_which_half_of_the_resistivity_at_77K_lies_meV": 21}, "structure": {"cell": {"a": 3.46, "c": 45.658}, "sites": [["Zr", "3a", 0, 0, 0], ["Zr", "6c", 0, 0, 0.1944], ["Zr", "6c", 0, 0, 0.277], ["C", "3b", 0, 0, 0.5], ["C", "6c", 0, 0, 0.3636], ["As", "6c", 0, 0, 0.0979]], "relaxed_in": "r²SCAN", "starting_structure": "a calculated one, made by putting other elements into a structure from the Materials Project or the Crystallography Open Database and relaxing it with the learned potential PET-OMat"}, "ground_state": {"method": "r²SCAN", "program": "dft", "energy_above_hull_meV_per_atom": 16, "magnetic_order": "none"}, "notes_on_the_results": {"notes": ["In μΩ cm, the resistivity is 1207 times the transport coupling, λ_tr, over the square of the plasma energy in eV, times 0.86 for how fully 300 K excites the phonons, and times 0.93 for the rest: the current favours the states that scatter least, and the bands change within kT of the Fermi level. The rise with temperature and the value at 77 K are by Ziman's formula, which at 77 K lay 10 to 80% above the full Boltzmann equation in our tests.", "The wire is a square one along a, the best of three directions at right angles, whose walls scatter every electron diffusely. Wires in other directions may differ: in our two tests on cubic metals, they gave up to 7% more in NiAl, and about twice as much in ReO₃.", "The mean free path isn't scaled to the converged plasma energy, and its convergence with the mesh for the Fermi surface wasn't checked. With an eighth of the points on the mesh for the Fermi surface, the resistivity comes out 2% lower, and the wire's differs by 1%. The full mesh's density of states is within 3% of the converged one. The phonons' own mesh wasn't refined. At q = (0, 0, 1.5) and q = (0.5, 0, 0.5) in the reciprocal axes of the cell that is given, where a distortion would double the primitive cell, the phonons are merely interpolated, so an instability there could be missed."]}, "run_times": {"this_property": ["r²SCAN single point, 2 runs (10 atoms): 3 s (64 k-points) and 42 s (675 k-points) on 4 vCPUs (AMD EPYC).", "r²SCAN relaxation (10 atoms, 242 k-points, 3 steps): 6 s on 4 vCPUs (AMD EPYC 9R45).", "r²SCAN DFPT electron–phonon coupling with its ground state, Boltzmann resistivity and Eliashberg equations (10 atoms, 128 k-points, 16-point q-mesh, 3,456-point fine k- and q-mesh): 37 min on 60 vCPUs (Intel Xeon).", "Together these used 37 vCPU-hours."]}}